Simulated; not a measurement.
{"series": "Sharp joins with ZrN(001)", "what_changes": "the other conductor, and with it the match of the lattices", "about": "These values are gathered from the members' own records, and the series may have further members that aren't given here. A pair of members is compared in the methods that have both. The methods disagree on it if two put it in opposite orders, each by more than any stated margin, and it's otherwise too close to tell if one is within that margin. Signs are counted likewise. A percentage is null where the mean size is within the margin. Agreement between methods doesn't show that they're right.", "quantities": [{"quantity": "the specific resistance at 300 K, in fΩ m²", "methods_and_checks": ["Landauer transmission at zero bias between perfect leads, by plane-wave DFT, with every method on one structure. The value is 1/G − (1/G₁ + 1/G₂)/2, where G₁ and G₂ are the ballistic conductances of the two leads alone. This method missed its lab check. On sharp joins of 27 pairs of elemental metals, the main method differed from the resistances measured in cold, mostly sputtered multilayers by a factor of 1.8 on average, with 16 too high, and several off by over threefold. A magnet counted by a quarter of the sum of its two spins' resistances. Without the 4 pairs that mix most in those samples the mean factor was 1.6. Where two pairs' measurements differ by over 75%, it ordered them rightly 83% of the time. Through a layer of h-BN it was many orders of magnitude under the one measurement, whose transferred sheet may not have been in clean contact. We found no usable measurement for a conducting liner, a residue or a compound's join."], "members": [{"member": "Cu(111)", "note": "8:15 cells of ZrN:Cu, with their closest rows of metal atoms 0° apart and strains of up to 1.3%. Other forms, in r²SCAN: 1.94 (0.01 J/m² higher).", "r²SCAN": 1.94, "PBEsol": 1.82, "LAK": 1.97}, {"member": "Ir(111)", "note": "3:5 cells of ZrN:Ir, with their closest rows of metal atoms 14° apart and strains of up to 1.3%.", "r²SCAN": 9.7, "PBEsol": 8.08, "LAK": 10.6, "PBEsol+SOC": 8.24}, {"member": "Mo(110)", "note": "4:6 cells of ZrN:Mo, with their closest rows of metal atoms 11° apart and strains of up to 1.5%. Other forms, in r²SCAN: 1.4 (0.03 J/m² higher).", "r²SCAN": 1.86, "PBEsol": 1.71, "LAK": 1.96}, {"member": "Rh(111)", "note": "3:5 cells of ZrN:Rh, with their closest rows of metal atoms 14° apart and strains of up to 1.2%.", "r²SCAN": 8.36, "PBEsol": 7.05, "LAK": 9.28}, {"member": "Ru(0001)", "note": "3:5 cells of ZrN:Ru, with their closest rows of metal atoms 14° apart and strains of up to 1.1%. Other forms, in r²SCAN: 2.43 (0.02 J/m² higher).", "r²SCAN": 2.22, "PBEsol": 2.02, "LAK": 2.33}, {"member": "W(110)", "note": "4:6 cells of ZrN:W, with their closest rows of metal atoms 11° apart and strains of up to 1.8%.", "r²SCAN": 3.17, "PBEsol": 2.71, "LAK": 3.99, "PBEsol+SOC": 2.74}], "agreement": {"margin": 0.02, "all methods": {"on_each_member's_sign": {"agree": 6, "disagree": 0}, "on_each_pair's_order": {"agree": 14, "disagree": 0, "too_close_to_tell": 1}}, "PBEsol against r²SCAN": {"on_each_member's_sign": {"agree": 6, "disagree": 0}, "on_each_pair's_order": {"agree": 15, "disagree": 0}, "mean_difference": -0.643, "mean_absolute_difference_as_percent_of_the_mean_size": 14.2, "mean_absolute_difference_in_changes_between_members_as_percent_of_their_mean_size": 18.9}, "LAK against r²SCAN": {"on_each_member's_sign": {"agree": 6, "disagree": 0}, "on_each_pair's_order": {"agree": 14, "disagree": 0, "too_close_to_tell": 1}, "mean_difference": 0.48, "mean_absolute_difference_as_percent_of_the_mean_size": 10.6, "mean_absolute_difference_in_changes_between_members_as_percent_of_their_mean_size": 12.7}, "PBEsol+SOC against r²SCAN": {"on_each_member's_sign": {"agree": 2, "disagree": 0}, "on_each_pair's_order": {"agree": 1, "disagree": 0}, "mean_difference": -0.945, "mean_absolute_difference_as_percent_of_the_mean_size": 14.7, "mean_absolute_difference_in_changes_between_members_as_percent_of_their_mean_size": 15.8}}}, {"quantity": "the work of adhesion (the least, where several interfaces were parted), in J/m²", "methods_and_checks": ["Plane-wave DFT, at 0 K, with the other methods as single points. Works of adhesion missed our lab check, on 12 similar pairs, nearly all with Cu. Clean cells at 0 K differed from the measurements, most of which were made hot, by 99% of their size on average (10 too high)."], "members": [{"member": "Cu(111)", "note": "8:15 cells of ZrN:Cu, with their closest rows of metal atoms 0° apart and strains of up to 1.3%.", "r²SCAN": 1.6, "PBEsol": 1.58, "RPBE": 0.95}, {"member": "Ir(111)", "note": "3:5 cells of ZrN:Ir, with their closest rows of metal atoms 14° apart and strains of up to 1.3%.", "r²SCAN": 3.14, "PBEsol": 2.77, "RPBE": 2.25}, {"member": "Mo(110)", "note": "4:6 cells of ZrN:Mo, with their closest rows of metal atoms 11° apart and strains of up to 1.5%.", "r²SCAN": 2.43, "PBEsol": 2.53, "RPBE": 1.83}, {"member": "Rh(111)", "note": "3:5 cells of ZrN:Rh, with their closest rows of metal atoms 14° apart and strains of up to 1.2%.", "r²SCAN": 2.89, "PBEsol": 2.63, "RPBE": 2.04}, {"member": "Ru(0001)", "note": "3:5 cells of ZrN:Ru, with their closest rows of metal atoms 14° apart and strains of up to 1.1%.", "r²SCAN": 2.49, "PBEsol": 2.48, "RPBE": 1.76}, {"member": "W(110)", "note": "4:6 cells of ZrN:W, with their closest rows of metal atoms 11° apart and strains of up to 1.8%.", "r²SCAN": 2.58, "PBEsol": 2.61, "RPBE": 1.96}], "agreement": {"margin": 0.05, "all methods": {"on_each_member's_sign": {"agree": 6, "disagree": 0}, "on_each_pair's_order": {"agree": 13, "disagree": 1, "too_close_to_tell": 1}}, "PBEsol against r²SCAN": {"on_each_member's_sign": {"agree": 6, "disagree": 0}, "on_each_pair's_order": {"agree": 13, "disagree": 0, "too_close_to_tell": 2}, "mean_difference": -0.0883, "mean_absolute_difference_as_percent_of_the_mean_size": 5.2, "mean_absolute_difference_in_changes_between_members_as_percent_of_their_mean_size": 35.2}, "RPBE against r²SCAN": {"on_each_member's_sign": {"agree": 6, "disagree": 0}, "on_each_pair's_order": {"agree": 14, "disagree": 1}, "mean_difference": -0.723, "mean_absolute_difference_as_percent_of_the_mean_size": 28.7, "mean_absolute_difference_in_changes_between_members_as_percent_of_their_mean_size": 24.2}}}]}